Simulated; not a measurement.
{"formula": "CaMgPd2", "space_group": "P4/mmm", "property": "plasma frequency and Fermi velocity", "method": {"name": "r²SCAN", "program": "The DFT code and BoltzTraP2 26.3.1", "known_error": "In our tests on 28 metals, its plasma frequencies missed the measured ones by 13% in the median and were mostly too high, most of all in the magnets Fe and FeSn, at 1.7 and 2.6 times the measured."}, "notes": ["BoltzTraP2 interpolated the bands from 252 irreducible k-points. The sums over the Fermi surface are at 300 K, without spin–orbit coupling. The plasma frequency is Drude's, unscreened. All electrons are taken to have one mean free path λ, which isn't calculated. Correlations that make electrons heavier are left out."], "structure": {"cell": {"a": 4.699, "c": 3.346}, "sites": [["Ca", "1a", 0, 0, 0], ["Mg", "1c", 0.5, 0.5, 0], ["Pd", "2e", 0, 0.5, 0.5]], "relaxed_in": "r²SCAN", "starting_structure": "a calculated one from the Alexandria database"}, "values": {"plasma_frequency_eV": 5.55, "rms_fermi_velocity_1e5_m_per_s": 8.69, "resistivity_times_mean_free_path_1e-16_ohm_m2": 14.4, "lowest_plasma_frequency_eV": 3.99, "highest_plasma_frequency_eV": 6.19, "resistivity_times_mean_free_path_along_best_axis_1e-16_ohm_m2": 11.9, "resistivity_times_mean_free_path_along_worst_axis_1e-16_ohm_m2": 24.2}, "ground_state": {"method": "r²SCAN", "program": "dft", "energy_above_hull_meV_per_atom": 65, "magnetic_order": "none"}, "notes_on_the_results": {"notes": ["The plasma frequency is 6.19 eV in the ab plane and 3.99 along c, with a root mean square of 5.55. On their own k-mesh, these sums have 0.29 states per eV and atom at the Fermi level.", "The resistivity times λ is 11.9 × 10⁻¹⁶ Ω m² in the ab plane and 24.2 along c, with a harmonic mean of 14.4."]}, "run_times": {"this_property": ["r²SCAN single point with band energies, 3 runs (4 atoms, 588 k-points): from 12 s (bands at 110 k-points) to 15 s (bands at 320 k-points) on 4 vCPUs (Intel Xeon), summing to 41 s.", "BoltzTraP2, band interpolation and Boltzmann transport, 2 runs (4 atoms, 4 bands): 12 s (252 irreducible k-points) and 13 s (110 irreducible k-points) on 4 vCPUs (AMD EPYC).", "Together these used 4.4 vCPU-minutes."]}}